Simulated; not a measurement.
{"what": "Modifying a surface, as before an etch: H replaced by I, on Si(100)-(2×1), with one H on each dimer atom", "coverage": "8 exchanges in the cell, which is 6.8 per nm², or 1 for each (1×1) cell of the unreconstructed face", "series": "The coverage changes, through 1, 2, 4, 6 and 8 in the cell.", "method": "Plane-wave PAW DFT in our DFT code, with a smooth cutoff centred on 570 eV, a Γ-centred 3×3 mesh, a dipole correction, and Gaussian smearing of 0.02 eV, extrapolated to zero. Slabs and gases were relaxed in r²SCAN+rVV10. RPBE, rev-vdW-DF2 and HSE06 are single points on the r²SCAN+rVV10 structures and lattice, and of those only rev-vdW-DF2 has dispersion. The cell keeps the untreated lattice, so a modified layer can be strained. Energies have no zero-point, thermal or spin–orbit terms, and none is a barrier. Each slab's energy had a search for lower electronic states, spin-polarised ones included (a lighter one in HSE06). Each gas is the lowest of a few shapes, in each functional's own lowest spin, which needn't be the measured ground state.", "starting_surface": "H₂₄Si₅₆, over 118.2 Å². The slab was cut from the bulk crystal, with 7 atomic layers and an H-capped back. The lowest 2 layers and their H are held. This is the flat monohydride, whereas a wafer that was last cleaned in HF is rougher and richer in H.", "search": "Basin hopping with short anneals, on the learned potentials PET-MAD-XS and PET-MAD-S (1.6), which have no spin, tried 7,482 structures, with the added atoms on the surface, in its bonds and beneath it. The lowest structures on like materials, from other starting surfaces, at a lower coverage (repeated at other sites) and with other added elements were also tried here, first on a learned potential. The surface's own atoms could move, but none was added or lost beyond the exchange, which fixes only the net composition. A structure didn't count if a molecule had come off (but for a hydride that hydrogen bonds hold), if two like added atoms had bonded, if one lay among the held atoms, or if it stood over 6 Å above the starting top. DFT calculated 6 of them and relaxed 2, with PET-MAD-S choosing the optimiser's steps. The lowest in this cell needn't be the real surface's form, nor one that it can reach.", "known_errors": "This kind's check against measurements passed for structures, and missed for energies and levels. In r²SCAN+rVV10, 25 bond lengths of adatoms on metals, Si and Ge were off by a mean 1.3% (0.03 Å), and the commonest site was right in all 30 layers, though for I on Ni(100) the lowest structure was a rebuilt one, and not the measured overlayer. It overbound H, O, Cl and I on metals by a mean 12% of the bond to the free atom (0.41 eV in 14 cases, against a mark of 8%), and by 28% in the four with a halogen. On those 14, rev-vdW-DF2 erred by 12% and RPBE by 5%. They take the lowest calculated coverage, which can be below the measured one. In r²SCAN+rVV10, eight changes of a work function, ionisation energy or electron affinity were off by a mean 38% (0.51 eV, against a mark of 25%), and 11 of 12 measured signs were right. The largest error was 87% (2.6 eV), for O on diamond, where the search found a rebuilt layer that the real surface needn't have. No binding energy was checked on a semiconductor. Against nine measured enthalpies of reactions among main-group gases, the bare electronic energies were off by a mean 2% (0.16 eV) in r²SCAN+rVV10, 8% in RPBE, 5% in rev-vdW-DF2 and 2% in HSE06. Against four of tungsten's fluorides, which also lack spin–orbit coupling, r²SCAN+rVV10 overbound by a mean 7% (0.9 eV). Removal energies haven't been checked against measurements, and aren't etch rates. They can jump by several eV between coverages, with how well the hole heals. Of about 1,600 whose remaining atoms another calculation also reached, a fifth were over 10% lower with the rest in its lowest known form. RPBE's removal energies can be far below the others'. In one test each on Si, TiN and HfO₂, relaxing the slabs in RPBE at its own volume raised them by 1, 5 and 19% (up to 0.65 eV), which closed under a fifth of that difference. A second search, twice as hard and from another seed, ended over 0.05 eV a cell above or below the first in 3 of 78 plain overlayers, and in 33 of 76 rebuilt layers. Those 33 differed by a median 3% of the mean reaction energy (0.04 eV), and four by over 10%. On the same structures and one k-point, VASP differed from our DFT code by a mean 0.7% in both 173 reaction energies (0.01 eV) and 100 removal energies (0.03 eV).", "lowest_structure_in_r²SCAN+rVV10": "The added atoms lie on the surface, and break none of its back bonds.", "reaction_energies_eV (negative is downhill)": [{"reaction": "H(surface) + HI(g) → I(surface) + H₂(g)", "mean_from_the_starting_surface": {"r²SCAN+rVV10": -0.8, "RPBE": -0.38, "rev-vdW-DF2": -0.79, "HSE06": -0.5}, "methods_on_its_sign": "they agree", "mean_from_6_to_8_in_the_cell": {"r²SCAN+rVV10": -0.52, "RPBE": 0.11, "rev-vdW-DF2": -0.51, "HSE06": -0.13}}, {"reaction": "H(surface) + 1/2 I₂(g) → I(surface) + 1/2 H₂(g)", "mean_from_the_starting_surface": {"r²SCAN+rVV10": -0.85, "RPBE": -0.41, "rev-vdW-DF2": -0.8, "HSE06": -0.58}, "methods_on_its_sign": "they agree"}], "taking_off_an_atom": {"about": "The energy to take one atom of the surface into the gas, alone or with ligands from within 5 Å. PET-MAD-S ranked up to 12 unlike atoms that have enough within that reach, mostly with only their own and the nearest others, and DFT relaxed what the easiest of those left behind. That had no further search, so each value is an upper bound on its reaction's energy in this cell. A lone atom was taken from a modified site. Bonds and moves are net changes, since a like atom can drop into the hole. Only these products were tried.", "from_this_surface": [{"leaves_as": "SiI(g)", "its_unpaired_electrons_in_r²SCAN+rVV10": 1, "energy_eV": {"r²SCAN+rVV10": 5.55, "RPBE": 3.94, "rev-vdW-DF2": 5.06, "HSE06": 5.12}, "methods_on_the_sign": "they agree", "bonds_cut": {"Si–Si": 3}, "its_ligands": "It had 1 of its 1 ligand already.", "atoms_tried": 3, "largest_move_of_the_rest_Å": 2.48}, {"leaves_as": "SiI₂(g)", "its_unpaired_electrons_in_r²SCAN+rVV10": 0, "energy_eV": {"r²SCAN+rVV10": 5.27, "RPBE": 2.84, "rev-vdW-DF2": 4.49, "HSE06": 4.44}, "methods_on_the_sign": "they agree", "bonds_cut": {"Si–Si": 3, "Si–I": 1}, "its_ligands": "It had 1 of its 2 ligands, and took 1 from other atoms.", "atoms_tried": 3, "largest_move_of_the_rest_Å": 0.95}, {"leaves_as": "SiI₄(g)", "its_unpaired_electrons_in_r²SCAN+rVV10": 0, "energy_eV": {"r²SCAN+rVV10": 6.06, "RPBE": 3.16, "rev-vdW-DF2": 5.33, "HSE06": 5.08}, "methods_on_the_sign": "they agree", "bonds_cut": {"Si–Si": 3, "Si–I": 3}, "net_bonds_gained_by_the_rest": {"Si–I": 1}, "its_ligands": "It had 1 of its 4 ligands, and took 3 from other atoms.", "atoms_tried": 2, "largest_move_of_the_rest_Å": 1.86, "with_the_rest_in_its_lowest_known_form": {"about": "Another calculation reached a lower structure of the remaining atoms, from another starting surface on the same held atoms. Getting there from this one may take several hops, which weren't calculated.", "energy_eV": {"r²SCAN+rVV10": 5.93, "RPBE": 3.01, "rev-vdW-DF2": 5.28, "HSE06": 4.9}}}], "from_the_starting_surface": [{"leaves_as": "SiH(g)", "its_unpaired_electrons_in_r²SCAN+rVV10": 1, "energy_eV": {"r²SCAN+rVV10": 6.92, "RPBE": 6.04, "rev-vdW-DF2": 6.48, "HSE06": 6.86}, "methods_on_the_sign": "they agree", "bonds_cut": {"Si–Si": 3}, "its_ligands": "It had 1 of its 1 ligand already.", "atoms_tried": 3, "largest_move_of_the_rest_Å": 1.04, "with_the_rest_in_its_lowest_known_form": {"about": "Another calculation reached a lower structure of the remaining atoms, by taking SiI off the surface with H replaced by I (1 in the cell). Getting there from this one may take several hops, which weren't calculated.", "energy_eV": {"r²SCAN+rVV10": 6.76, "RPBE": 5.9, "rev-vdW-DF2": 6.31, "HSE06": 6.73}}}]}, "the_modified_layer": {"about": "All in r²SCAN+rVV10, as means over each group. For the surface's own atoms, two numbers are the values before and after the modification. Bonds are judged by distance. A back bond joins two of the starting surface's atoms, other than H and terminal groups, and counts as broken once it's 25% longer or another atom has gone into it. ICOHP (more negative for a stronger covalent bond, and not a bond energy) and the bond order ICOBI come from our DFT code's own, still provisional projection, and compare only between bonds of the same elements. Bader's charges are left out where their basins are in doubt. Löwdin's depend on the projection, and show only trends.", "added_atoms": [{"atoms": "8 I, bonded to 1 Si", "height_over_those_Å": 2.26, "Bader_charge_e": -0.52, "Löwdin_charge_e": -0.05, "I–Si": {"length_Å": 2.455, "ICOHP_eV": -5.49, "ICOBI": 0.96}}], "lowest_and_highest_added_atom_over_the_starting_top_Å": [0.59, 1.1], "mean_distance_to_the_nearest_like_added_atom_Å": {"I": 3.76}, "the_surface's_atoms": [{"atoms": "8 Si, bonded to 1 I of the added atoms", "rise_Å": -0.02, "Bader_charge_e": [0.68, 0.46], "change_of_Löwdin_charge_e": 0.02, "back_bonds_an_atom": {"before": 3.0, "kept": 3.0}, "kept_back_bonds": {"to": "Si", "length_Å": [2.373, 2.372], "ICOHP_eV": [-5.35, -5.26], "ICOBI": [0.934, 0.882]}}], "broken_back_bonds_in_the_cell": 0}, "levels_eV": {"about": "The edges are the highest filled and lowest empty levels on the mesh, from the vacuum over the top face. The whole slab's are often states of its untreated back, so the upper half's take only levels with a third or more of their weight above about the starting slab's middle, and can jump by 1 eV or more as a level crosses that share. They are a thin slab's, which may be surface states, and aren't the bulk's ionisation energy or electron affinity.", "edges": {"r²SCAN+rVV10": {"before": {"whole_slab": [-5.22, -3.77], "upper_half": [-5.22, -3.77]}, "after": {"whole_slab": [-5.51, -4.34], "upper_half": [-5.51, -4.34]}}, "HSE06": {"before": {"whole_slab": [-5.46, -3.59], "upper_half": [-5.46, -3.59]}, "after": {"whole_slab": [-5.81, -4.21], "upper_half": [-5.81, -4.21]}}}, "rise_of_the_vacuum_level_over_the_held_atoms'_potential": {"r²SCAN+rVV10": 0.5, "RPBE": 0.39, "rev-vdW-DF2": 0.43, "HSE06": 0.56}}, "other_structures": {"others_that_r²SCAN+rVV10_relaxed_to_within_0.01_to_0.2_eV_a_cell": 0, "some_with_other_sites_or_bonds (which needn't be the next lowest)": [{"r²SCAN+rVV10_energy_above_this_one_eV_a_cell": 0.32, "added_atoms": "8 I bonded to 1 Si. Broken bonds of the surface's own: 2. New ones: 2."}]}, "structure": {"about": "Relaxed in r²SCAN+rVV10, in Cartesian Å, and without its 52 deepest atoms.", "cell": [[10.872, 0.0, 0.0], [0.0, 10.872, 0.0], [0.0, 0.0, 30.0]], "added": ["I 8.53 10.49 13.44", "I 3.10 5.06 13.44", "I 2.34 0.38 13.44", "I 7.78 5.81 13.44", "I 10.41 3.18 12.93", "I 4.97 8.62 12.93", "I 0.47 7.69 12.93", "I 5.90 2.25 12.93"], "others": ["Si 8.72 10.30 11.00", "Si 3.29 4.87 11.00", "Si 2.15 0.57 11.00", "Si 7.58 6.01 11.00", "Si 5.88 7.71 10.85", "Si 0.45 2.27 10.85", "Si 4.99 3.17 10.85", "Si 10.42 8.60 10.85", "Si 4.12 6.70 9.72", "Si 6.89 9.47 9.72", "Si 9.55 1.26 9.72", "Si 1.46 4.04 9.72", "Si 6.75 4.18 9.72", "Si 1.32 9.61 9.72", "Si 3.98 1.40 9.72", "Si 9.41 6.84 9.72", "Si 0.00 5.44 8.48", "Si 5.44 0.00 8.48", "Si 8.15 2.72 8.48", "Si 2.72 8.15 8.48"]}, "run_times": ["r²SCAN+rVV10 relaxation of the starting surface in our DFT code, with other functionals' single points (80 atoms): 309 s on 16 vCPUs (AMD EPYC).", "r²SCAN+rVV10 relaxations of a gas in our DFT code, with other functionals' single points, 7 runs (2 to 5 atoms): 29 to 686 s each on 8 vCPUs (AMD EPYC).", "relaxations with the treatment undone, on the learned potential PET-MAD-S (1.6): 124 s on 16 vCPUs (Intel Xeon 6975P-C).", "r²SCAN+rVV10 relaxations of the surfaces that products leave behind, in our DFT code, with other functionals' single points, 2 runs (78 atoms): 731 to 11,848 s each on 16 vCPUs (AMD EPYC, Intel Xeon).", "HSE06 single points in our DFT code, from r²SCAN+rVV10's states (80 atoms): 49 s on one H200.", "a look for atoms to remove, on the learned potential PET-MAD-S (1.6), 2 runs: 25 to 27 s each on 16 vCPUs (AMD EPYC).", "basin hopping on the learned potentials PET-MAD-XS and PET-MAD-S (1.6), 2 runs (80 atoms): 1,022 to 1,521 s each on 16 vCPUs (AMD EPYC).", "r²SCAN+rVV10 relaxations of a coverage's candidates in our DFT code, with other functionals' single points (80 atoms): 1,596 s on 16 vCPUs (Intel Xeon).", "relaxations with a learned potential, and not DFT, 3 runs (80 atoms): 1 to 2 s each on one shared H100.", "HSE06 single points in our DFT code, from r²SCAN+rVV10's states (77 atoms): 3,208 s on 32 vCPUs (AMD EPYC 9755)."]}